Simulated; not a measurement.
{"formula": "BaNbV2O8", "space_group": "C2/m", "property": "plasma frequency and Fermi velocity", "method": {"name": "r²SCAN+U (U = 1 eV on V)", "program": "The DFT code and BoltzTraP2 26.3.1", "known_error": "In our tests on 28 metals, its plasma frequencies missed the measured ones by 13% in the median and were mostly too high, most of all in the magnets Fe and FeSn, at 1.7 and 2.6 times the measured."}, "notes": ["BoltzTraP2 interpolated the bands from 771 irreducible k-points. The sums over the Fermi surface are at 300 K, without spin–orbit coupling. The plasma frequency is Drude's, unscreened. All electrons are taken to have one mean free path λ, which isn't calculated. Correlations that make electrons heavier are left out.", "These figures depend on the U, and this method can leave a real Mott insulator metallic.", "These are the figures of the magnetic order that is given, and can change much with that order.", "The remaining notes are on the crystal's structure and ground state.", "r²SCAN+U can choose the wrong magnetic order, or give one to a crystal that really has none."], "caution": "Some of these results are doubtful; see the notes after them.", "values": {"plasma_frequency_eV": 1.11, "rms_fermi_velocity_1e5_m_per_s": 2.3, "resistivity_times_mean_free_path_1e-16_ohm_m2": 96.4, "lowest_plasma_frequency_eV": 0.2, "highest_plasma_frequency_eV": 1.54, "resistivity_times_mean_free_path_along_best_axis_1e-16_ohm_m2": 51.5, "resistivity_times_mean_free_path_along_worst_axis_1e-16_ohm_m2": null, "spin_polarisation_of_current_percent": 100}, "structure": {"cell": {"a": 8.915, "b": 5.704, "c": 7.628, "beta": 92.72}, "sites": [["Ba", "2a", 0, 0, 0], ["Nb", "2c", 0, 0, 0.5], ["V", "4i", 0.3655, 0, 0.7203], ["O", "4i", 0.2157, 0, 0.5702], ["O", "4i", 0.3112, 0, 0.9251], ["O", "8j", 0.0311, 0.2403, 0.3142]], "relaxed_in": "r²SCAN+U (U = 1 eV on V)", "starting_structure": "a calculated one from the Open Quantum Materials Database"}, "ground_state": {"method": "r²SCAN+U", "program": "dft", "energy_above_hull_meV_per_atom": 65, "magnetic_order": "ferromagnetic", "kind_of_order_is_decided_in_this_method": false}, "notes_on_the_results": {"notes": ["The plasma frequency is 1.54 eV along a, 1.14 along b and 0.20 normal to the ab plane, with a root mean square of 1.11.", "The resistivity times λ is 51.5 × 10⁻¹⁶ Ω m² along a, 88.1 along b and 2800 normal to the ab plane, with a harmonic mean of 96.4. A product of over 999 isn't given as a value, since it is only rough, and the k-mesh's noise can make it far too low.", "The mean plasma frequency is 1.11 eV for the majority spin and 0.02 eV for the minority spin, which add in squares. In these sums the two spins have 0.14 and 0.00 states per eV and atom. With one relaxation time, the current's spin polarisation is 100%, in favour of the majority spin.", "A plasma frequency under 0.2 eV may be mostly the k-mesh's noise.", "The remaining notes are on the crystal's structure and ground state.", "The magnetic order is undecided, since the lowest states are too close to rank with confidence.", "The ground state's Fermi level lies about 0.8 eV above a gap of about 2.5 eV, with 1 electron between them for every 12 atoms.", "The crystal comes out as a metal with its U, which suits insulators: a U favours moments, and an order of charges or orbitals that would open a gap can be missed."]}, "run_times": {"this_property": ["r²SCAN+U single point with band energies, 5 runs (12 atoms, 480 k-points, spin-polarised): from 33 s (bands at 320 k-points) to 66 s (bands at 113 k-points) on 16 vCPUs, summing to 3.6 min.", "BoltzTraP2, band interpolation and Boltzmann transport, 3 runs (12 atoms, 4 bands): from 3 s (113 irreducible k-points) to 5 s (771 irreducible k-points) on 4 vCPUs (AMD EPYC), summing to 12 s.", "Together these used 59 vCPU-minutes."]}}